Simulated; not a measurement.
{"formula": "BaMg2Pd3", "space_group": "P6/mmm", "property": "orbital make-up of the electronic states", "method": {"name": "r²SCAN, with Löwdin's projections of the states", "program": "our DFT code", "known_error": "In our tests on 61 crystals, our DFT code and VASP agreed within 0.05 eV on a centre and 1 point on a share nine times in ten, but another choice of orbitals often changes a share by 10 to 60% of itself, and typically moves a centre by 0.1 eV, or by 0.3 for an early metal's d and 0.7 for a metal's p."}, "notes": ["Our DFT code projects the states on free atoms' orbitals, made orthogonal by Löwdin's method, and our own script averages over energy, so counts and shares are approximate.", "A shell's centre is the mean energy of the middle 80% of its filled states, over all its element's atoms, and its marks are the means around their 10% and 90% points. Its count includes its share of the bonds, so a formally empty shell has one too.", "Energies are from the Fermi level, and states are counted down to −12 eV, or −17 for Ba 5p. A shell may have gaps between its marks, so its centre is a mean and needn't be a level. Weight in a distant band can pull a mark far out, and the centre too.", "Densities of states are of both spins, and are converged to about 5%, except beside narrow peaks and in dips. Those at the Fermi level are averaged over about 0.1 eV, so beside a steep edge they take in its tail.", "The empty d shell of Ba is projected on for the shares, and not for the counts.", "The d shell of Ba is wide enough to take in part of the neighbours' states, so its weight at the Fermi level can be too high.", "These states are calculated without spin–orbit coupling, which would split Ba 5p."], "caution": "Some of these results are doubtful; see the notes after them.", "values": {"filled_shells": {"Ba 5p": {"electrons_per_atom": 6.0, "centre_eV": -13.87, "lower_mark_eV": -14.0, "upper_mark_eV": -13.5}, "Pd 4d": {"electrons_per_atom": 9.6, "centre_eV": -2.91, "lower_mark_eV": -4.0, "upper_mark_eV": -1.9}}, "states_at_the_fermi_level_per_eV_per_atom": 0.33, "mean_states_per_eV_per_atom_in_ranges_from_the_fermi_level": {"−1.5 to 0 eV": 0.32, "−0.3 to 0 eV": 0.31, "0 to 0.3 eV": 0.37, "0 to 1.5 eV": 0.49}, "shares_at_the_fermi_level_percent": {"Ba 5d": 26, "Pd 4d": 15, "the rest": 58}, "states_at_the_fermi_level_per_eV_per_atom_of_its_element": {"Ba 5d": 0.52, "Pd 4d": 0.1}}, "structure": {"cell": {"a": 5.901, "c": 4.127}, "sites": [["Ba", "1a", 0, 0, 0], ["Mg", "2c", "1/3", "2/3", 0], ["Pd", "3g", 0.5, 0, 0.5]], "relaxed_in": "r²SCAN", "starting_structure": "a calculated one from the Alexandria database"}, "ground_state": {"method": "r²SCAN", "program": "our DFT code", "energy_above_hull_meV_per_atom": 86, "magnetic_order": "none"}, "notes_on_the_results": {"notes": ["Within 1.5 eV of the Fermi level the density of states, per eV and atom and averaged over about 0.1 eV, is highest (0.60) at +1.10 eV. Within 1.5 eV of the Fermi level it is lowest (0.28) at −0.75 eV.", "The rest of the states lies in shells that aren't named, such as most elements' outer s, or in no orbital, as between the atoms. At the Fermi level it is so large that the named shells are a poor description. Most metals' empty p shells aren't projected on, so their neighbours' counts and shares take in part of that weight."]}, "run_times": {"this_property": ["Our DFT code, r²SCAN single point with density of states, 2 runs (6 atoms, 441 k-points, 2,704-point k-mesh for the density of states): 23 s each on 4 vCPUs (AMD EPYC).", "Of these, the runs added for the analysis of the shells (methods run: r²SCAN) used 92 vCPU-seconds.", "Of these, the runs added for the analysis of the Fermi level (methods run: r²SCAN) used 92 vCPU-seconds.", "A calculation may also rest on runs that weren't added for it."]}}